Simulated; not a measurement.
{"formula": "BaAg2GeSe2S2", "space_group": "C2", "property": "effective masses", "method": {"name": "r²SCAN+rVV10 without spin–orbit coupling or phonons, as the bare bands' conductivity masses, averaged over each edge's carriers at 300 K", "program": "The DFT code and BoltzTraP2 26.3.1"}, "notes": ["A carrier's mass is the harmonic mean over directions.", "The distance to the next band is the least at one k-point, among the states within 0.1 eV of the edge.", "Coordinates of k are in the reciprocal axes of the conventional cell.", "The remaining notes are on the crystal's structure and ground state.", "r²SCAN+rVV10 puts Cu's and Ag's filled d levels too high, so such a compound's gap is typically 0.6 to 1.1 eV too narrow, and can close."], "caution": "Some of these results are doubtful; see the notes after them.", "structure": {"cell": {"a": 9.76, "b": 8.09, "c": 6.895, "beta": 133.08}, "sites": [["Ag", "2a", 0, 0, 0], ["Ag", "2a", 0, 0.3772, 0], ["Ba", "2b", 0, 0.7031, 0.5], ["Ge", "2b", 0, 0.212, 0.5], ["Se", "4c", 0.1964, 0.0455, 0.8846], ["S", "4c", 0.1829, 0.3656, 0.489]], "relaxed_in": "r²SCAN+rVV10", "starting_structure": "a calculated one from the Open Quantum Materials Database"}, "values": {"electron_mass_mₑ": 0.41, "electron_masses_by_direction_mₑ": {"at 14° from c": 0.37, "along b": 0.41, "at 14° from the normal to the bc plane": 0.46}, "electron_density_of_states_mass_mₑ": 0.56, "effective_density_of_conduction_states_at_300_K_per_cm3": 1.1e+19, "conduction_bottom_at": "zone-boundary point k = (0, 1, 0)", "distance_to_the_next_conduction_band_eV": 1.51, "hole_mass_mₑ": 0.44, "hole_masses_by_direction_mₑ": {"at 10° from the normal to the ab plane": 0.34, "at 10° from a": 0.42, "along b": 0.71}, "hole_density_of_states_mass_mₑ": 0.45, "effective_density_of_valence_states_at_300_K_per_cm3": 7.6e+18, "valence_top_at": "zone-boundary point k = (0, 1, 0)", "distance_to_the_next_valence_band_eV": 1.51}, "ground_state": {"method": "r²SCAN+rVV10", "program": "dft", "energy_above_hull_meV_per_atom": 4, "magnetic_order": "none"}, "notes_on_the_results": {"notes": ["HSE06 puts the conduction bottom at Γ, so the electrons' masses may differ from these.", "The gap of these bands, 0.75 eV, is well under HSE06's with spin–orbit coupling, 1.33, so their edges may be other states than the real ones, or have other shapes."], "on_the_method": {"known_error": "These bands' gap is far from HSE06's, which our tests don't cover, and a light band's mass can then be off by a factor of two or more."}}, "run_times": {"this_property": ["r²SCAN+rVV10 single point with band energies, 5 runs (8 atoms, 5×5×5 k-mesh): from 10 s (bands at 88 k-points) to 17 s (bands at 146 k-points) on 16 vCPUs, summing to 71 s.", "BoltzTraP2, band interpolation and Boltzmann transport (8 atoms, 2 bands, 472 irreducible k-points): 6 s on 4 vCPUs (Intel Xeon).", "Together these used 19 vCPU-minutes."]}}